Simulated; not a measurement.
{"formula": "CuSc0.367Ga0.633O2", "space_group": "R-3m", "property": "random alloy", "of": {"alloy": "CuSc1-xGaxO2", "x": 0.633}, "method": {"name": "r²SCAN on a special quasirandom cell of 120 atoms, at 0 K and without the entropy of mixing; the gap is HSE06's without spin–orbit coupling, self-consistent on one k-point, plus what a dense mesh adds in the end members, and with degenerate band edges averaged", "program": "The DFT code, and icet 4.0 for the arrangement", "known_error": "In our tests on 80 compounds of Cu or Ag, HSE06 missed the measured gap by 0.35 eV on average, and was usually too narrow; in 15 alloys, mostly of tetrahedral semiconductors, its bowing was 0.2 eV off on average."}, "notes": ["The distances are means over each shared site's 6 nearest atoms.", "r²SCAN binds monovalent Cu in oxides too weakly against divalent Cu and the metal, by about 0.1 eV for each Cu atom in our test against measurement. So it makes Cu₂O unstable against CuO and Cu, though the real one is stable.", "Coordinates of k are in the reciprocal axes of the conventional cell."], "values": {"band_gap_eV": 2.9, "band_gap_with_spin_orbit_eV": 2.89, "gap_type": "indirect", "valence_top_at": "near k = (0.32, 0.33, 0.34)", "conduction_bottom_at": "Γ", "least_direct_gap_at_the_points_calculated_eV": 3.86, "bowing_at_this_x_eV": 0.72, "end_members_gaps_in_this_structure_eV": {"CuScO2": 3.6, "CuGaO2": 2.45}, "mixing_energy_meV_per_atom": 25.8, "interaction_parameter_eV_per_shared_site": 0.445, "formation_energy_eV_per_atom": -1.88, "density_g_per_cm3": 5.61, "volume_Å3_per_atom": 11.55, "volume_above_vegards_law_percent": 0.1, "mean_nearest_neighbour_distances_Å": {"Sc–O": 2.1, "Ga–O": 2.0}}, "structure": {"cell": {"a": 3.058, "c": 17.111}, "sites": [["Cu", "3a", 0, 0, 0], [{"Sc": 0.367, "Ga": 0.633}, "3b", 0, 0, 0.5], ["O", "6c", 0, 0, 0.1074]], "relaxed_in": "r²SCAN", "starting_structure": "one between the relaxed CuScO2 and CuGaO2, both begun in the structure of CuScO2, which is a measured one from the Crystallography Open Database"}, "ground_state": {"method": "r²SCAN", "program": "dft", "energy_above_hull_meV_per_atom": 30}, "notes_on_the_results": {"notes": ["The bowing is of the gap from near k = (0.32, 0.33, 0.34) to Γ, which is 4.08 eV in CuScO2 and 2.49 in CuGaO2.", "Among measured and predicted phases the hull is of CuGaO2 (R-3m), Sc2O3 (Ia-3), CuO (C2/c) and Cu, and lies 4 meV per atom below the end members in this structure, from which the mixing energy is taken.", "The structure is the supercell's average, in CuScO2's symmetry, and the atoms lie up to 0.16 Å from its sites. A learned potential took the relaxation's first steps, and DFT finished it.", "The formation energy is relative to fcc Cu, α-Ga, hcp Sc (ferromagnetic in r²SCAN, unlike the real metal; the moments lower that metal by about 40 meV per Sc atom) and O₂ molecules."]}, "run_times": {"this_property": ["r²SCAN single point, 2 runs (4 atoms): 4 s (196 k-points, spin-polarised) and 4 s (864 k-points) on 4 vCPUs (AMD EPYC).", "r²SCAN relaxation (4 atoms, 196 k-points, 5 steps): 4 s on 4 vCPUs (AMD EPYC).", "r²SCAN single point with band energies, 3 runs (4 atoms, 196 k-points): from 3 s (bands at 31 k-points) to 4 s (bands at 150 k-points) on 4 vCPUs (AMD EPYC), summing to 10 s.", "The learned potential PET-MAD, first guess at the structure, which DFT may not use (4 atoms): 11 s on 4 vCPUs (AMD EPYC).", "r²SCAN single point, 5 runs (4 atoms): from 5 s (256 k-points, spin-polarised) to 7 s (240 k-points) on 4 vCPUs (AMD EPYC), summing to 30 s.", "r²SCAN relaxation, 3 runs (4 atoms): from 5 s (196 k-points, 2 steps) to 7 s (256 k-points, 5 steps) on 4 vCPUs (AMD EPYC), summing to 18 s.", "r²SCAN relaxation (120 atoms, 2×2×2 k-mesh, 4 steps): 90 s on 16 vCPUs (AMD EPYC).", "r²SCAN single point with band energies, 4 runs (4 atoms): from 4 s (256 k-points, bands at 25 k-points) to 7 s (256 k-points, bands at 155 k-points) on 4 vCPUs (AMD EPYC), summing to 21 s.", "r²SCAN single point with band energies (120 atoms, 1 k-point, bands at 25 k-points): 2.3 min on 16 vCPUs (AMD EPYC).", "The learned potential PET-MAD, relaxations of the shaken end members, with the choice of their supercell (120 atoms): 66 s on 4 vCPUs (AMD EPYC).", "HSE06 single point with band energies, 4 runs (4 atoms, bands at 7 k-points): from 8 s (30 k-points) to 15 s (432 k-points) on 16 vCPUs (AMD EPYC), summing to 44 s.", "icet and the learned potential PET-MAD, search for a special quasirandom structure, and its relaxation to start DFT from (120 atoms): 54 s on 4 vCPUs (AMD EPYC).", "r²SCAN+SOC single point with band energies, 2 runs (4 atoms, 30 k-points, bands at 7 k-points): 6 to 7 s each on 4 vCPUs (AMD EPYC).", "HSE06 single point with unfolded bands (120 atoms, 1 k-point, bands at 6 k-points): 76 min on 16 vCPUs (AMD EPYC).", "Together these used 22 vCPU-hours.", "Its runs, timed or not, include those on its pure end members."]}}